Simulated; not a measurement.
{"formula": "Zn2TiO4", "space_group": "P4_322", "property": "electric field gradients and quadrupole couplings", "method": {"name": "r²SCAN", "program": "dft", "known_error": "In our tests on 74 crystals, 83 quadrupole couplings of various elements lay typically 10% from the measured ones, and within 25% four times in five, though small ones can be far off."}, "notes": ["The gradients are for atoms at rest. Vzz is the tensor's principal value of largest size. A coupling is the size of eQVzz/h, for the isotope's tabulated quadrupole moment Q (Stone, IAEA, INDC(NDS)-0833, 2021). A site's number counts its element's sites in the structure's order.", "The remaining notes are on the crystal's structure and ground state.", "The gap in r²SCAN is typically 20 to 30% too narrow, by our tests."], "structure": {"cell": {"a": 6, "c": 8.38}, "sites": [["Zn", "4a", 0, 0.2432, 0], ["Zn", "4c", 0.2533, 0.2533, 0.625], ["Ti", "4b", 0.5, 0.2377, 0], ["O", "8d", 0.0244, 0.2647, 0.2502], ["O", "8d", 0.2651, 0.4845, 0.0168]], "relaxed_in": "r²SCAN", "starting_structure": "a measured one from the Crystallography Open Database"}, "values": {"sites": {"Zn1": {"Vzz_1e21_V_per_m2": -1.4, "asymmetry": 0.71, "Vzz_axis": "at 42° to its shortest bond (to O)", "isotope": "67Zn", "quadrupole_coupling_size_MHz": 4.13, "highest_NQR_line_MHz": 1.15}, "Zn2": {"Vzz_1e21_V_per_m2": 0.7, "asymmetry": 0.21, "Vzz_axis": "at 40° to its shortest bond (to O)", "isotope": "67Zn", "quadrupole_coupling_size_MHz": 2.05, "highest_NQR_line_MHz": 0.611}, "Ti": {"Vzz_1e21_V_per_m2": -0.66, "asymmetry": 0.07, "isotope": "49Ti", "quadrupole_coupling_size_MHz": 3.93, "highest_NQR_line_MHz": 0.842}, "O1": {"Vzz_1e21_V_per_m2": 3.07, "asymmetry": 0.39, "isotope": "17O", "quadrupole_coupling_size_MHz": 1.9, "highest_NQR_line_MHz": 0.554}, "O2": {"Vzz_1e21_V_per_m2": 3.25, "asymmetry": 0.25, "isotope": "17O", "quadrupole_coupling_size_MHz": 2.01, "highest_NQR_line_MHz": 0.595}}}, "ground_state": {"method": "r²SCAN", "program": "dft", "energy_above_hull_meV_per_atom": 12, "magnetic_order": "none"}, "run_times": {"this_property": ["r²SCAN single point with electric field gradients (28 atoms, 150 k-points): 48 s on 4 vCPUs (AMD EPYC)."]}}